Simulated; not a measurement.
{"formula": "Cr3MnAs4", "space_group": "P2/m", "property": "orbital make-up of the electronic states", "method": {"name": "r²SCAN, with Löwdin's projections of the states", "program": "our DFT code", "known_error": "In our tests on 61 crystals, our DFT code and VASP agreed within 0.05 eV on a centre and 1 point on a share nine times in ten, but another choice of orbitals often changes a share by 10 to 60% of itself, and typically moves a centre by 0.1 eV, or by 0.3 for an early metal's d and 0.7 for a metal's p."}, "notes": ["Our DFT code projects the states on free atoms' orbitals, made orthogonal by Löwdin's method, and our own script averages over energy, so counts and shares are approximate.", "A shell's centre is the mean energy of the middle 80% of its filled states, over all its element's atoms, and its marks are the means around their 10% and 90% points. Its count includes its share of the bonds, so a formally empty shell has one too.", "Energies are from the Fermi level, and states are counted down to −12 eV, or −17 for Cr 3d, As 4s and As 4p. A shell may have gaps between its marks, so its centre is a mean and needn't be a level. Weight in a distant band can pull a mark far out, and the centre too.", "Densities of states are of both spins, and are converged to about 5%, except beside narrow peaks and in dips. Those at the Fermi level are averaged over about 0.1 eV, so beside a steep edge they take in its tail.", "The rest of the states lies in shells that aren't named, such as most elements' outer s, or in no orbital, as between the atoms. Most metals' empty p shells aren't projected on, so their neighbours' counts and shares take in part of that weight.", "The remaining notes are on the crystal's structure and ground state.", "r²SCAN puts the magnetic metals Cr, Fe and Co too low in energy beside many of their compounds, so one that has been made can seem unstable, most of all where that element is among its competing phases.", "r²SCAN can give a metal moments that are too large, or that the real one lacks, and can choose the wrong order.", "r²SCAN's large moments on Cr made several metals' volumes over 5% too large in our tests."], "values": {"filled_shells": {"Cr 3d": {"electrons_per_atom": 4.9, "centre_eV": -2.21, "lower_mark_eV": -4.8, "upper_mark_eV": -0.8}, "Mn 3d": {"electrons_per_atom": 5.5, "centre_eV": -3.48, "lower_mark_eV": -4.9, "upper_mark_eV": -1.7}, "As 4s": {"electrons_per_atom": 1.7, "centre_eV": -11.31, "lower_mark_eV": -12.3, "upper_mark_eV": -8.4}, "As 4p": {"electrons_per_atom": 3.9, "centre_eV": -3.38, "lower_mark_eV": -5.4, "upper_mark_eV": -1.3}}, "states_at_the_fermi_level_per_eV_per_atom": 0.25, "mean_states_per_eV_per_atom_in_ranges_from_the_fermi_level": {"−1.5 to 0 eV": 0.58, "−0.3 to 0 eV": 0.31, "0 to 0.3 eV": 0.26, "0 to 1.5 eV": 0.48}, "shares_at_the_fermi_level_percent": {"As 4p": 41, "Cr 3d": 40, "Mn 3d": 9, "As 4s": 5, "the rest": 5}, "states_at_the_fermi_level_per_eV_per_atom_of_its_element": {"Cr 3d": 0.26, "Mn 3d": 0.18, "As 4s": 0.024, "As 4p": 0.2}}, "structure": {"cell": {"a": 5.948, "b": 3.652, "c": 6.329, "beta": 90.09}, "sites": [["Cr", "1a", 0, 0, 0], ["Cr", "1d", 0.5, 0, 0], ["Cr", "1f", 0, 0.5, 0.5], ["Mn", "1h", 0.5, 0.5, 0.5], ["As", "2m", 0.249, 0, 0.3322], ["As", "2n", 0.2483, 0.5, 0.8346]], "relaxed_in": "r²SCAN", "starting_structure": "a calculated one from the Open Quantum Materials Database"}, "ground_state": {"method": "r²SCAN", "program": "our DFT code", "energy_above_hull_meV_per_atom": 2, "magnetic_order": "ferromagnetic"}, "notes_on_the_results": {"notes": ["Within 1.5 eV of the Fermi level the density of states, per eV and atom and averaged over about 0.1 eV, is highest (1.06) at −1.35 eV. Within 1.5 eV of the Fermi level it is lowest (0.24) at +0.05 eV.", "The remaining notes are on the crystal's structure and ground state.", "The crystal's relaxation began in space group Pm with 8 atoms in the primitive cell, and ended within 0.03 Å of the higher symmetry of space group P2/m."]}, "run_times": {"this_property": ["Our DFT code, r²SCAN single point with density of states (8 atoms, 360 k-points, 2,178-point k-mesh for the density of states, spin-polarised): 2.3 min on 16 vCPUs (AMD EPYC)."]}}